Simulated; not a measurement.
{"formula": "V4CAs2N", "space_group": "P-3m1", "property": "relaxed structure and formation energy", "method": {"name": "r²SCAN", "program": "dft", "known_error": "On magnetic metals in our tests, it missed measured formation enthalpies by 0.08 eV per atom and volumes by 2% on average. Its competing phases and elements may have used any of our builds. Put on one zero, their energies agreed within 0.13 meV per atom in nine of ten, but about one magnetic run in fifty ended in another state."}, "notes": ["A learned potential took the relaxation's first steps, and DFT finished it. No distortion of lower symmetry was looked for, except any that an order of spins or orbitals brings, so the crystal may be unstable against one.", "The hull is built from a list of measured and predicted phases of these elements, in the same method. Most of those were relaxed by a learned potential and then loosely by DFT, which in a few left the potential's cell as it was.", "In our tests the cohesive energies of 22 transition metals missed by 0.4 eV per atom on average, and a compound carries its elements' errors in proportion.", "The states at the Fermi level are averaged over about 0.1 eV.", "A label such as V1 counts that element's sites, in the structure's order.", "Our list of phases has no other structure of this formula, so none was compared.", "r²SCAN can give a metal moments that are too large, or that the real one lacks, and can choose the wrong order."], "values": {"formation_energy_eV_per_atom": -0.732, "energy_above_hull_meV_per_atom": 87, "cohesive_energy_eV_per_atom": 5.34, "band_gap_eV": 0.0, "states_at_fermi_level_per_eV_per_atom": 0.66, "unenhanced_sommerfeld_coefficient_mJ_per_K2_per_mol_of_atoms": 1.54, "density_g_per_cm3": 6.65, "volume_Å3_per_atom": 11.84, "magnetic_order": "antiferromagnetic", "kind_of_order_is_decided_in_this_method": true, "net_moment_μB_per_formula_unit": 0.0, "dimensions_of_bonding": 3, "is_polar": false, "nearest_neighbours_Å": {"V–N": 2.05, "V–C": 2.07, "V–As": 2.55}, "neighbours": {"V1": "3 C at 2.07 Å, 3 As at 2.55 Å and 9 V (3 at 2.74 and 6 at 3.10 Å) [VC₃As₃ octahedron, angles 75 to 97°]", "V2": "3 N at 2.05 Å, 3 As at 2.58 Å and 9 V (3 at 2.68 and 6 at 3.10 Å) [VN₃As₃ octahedron, angles 74 to 98°]", "C": "6 V at 2.07 Å", "As": "6 V (3 at 2.55 and 3 at 2.58 Å)", "N": "6 V at 2.05 Å"}, "lowest_mixture_of_other_formulas": [{"formula": "VAs", "space_group": "Cmcm", "share_of_atoms": 0.5, "formation_energy_eV_per_atom": -0.658, "structure_is_from": "the Materials Project"}, {"formula": "VN", "space_group": "P-6m2", "share_of_atoms": 0.25, "formation_energy_eV_per_atom": -1.355, "structure_is_from": "the Materials Project"}, {"formula": "V6C5", "space_group": "P3_112", "share_of_atoms": 0.229, "formation_energy_eV_per_atom": -0.662, "structure_is_from": "the Materials Project"}, {"formula": "C", "share_of_atoms": 0.021}], "energy_above_that_mixture_meV_per_atom": 87}, "structure": {"cell": {"a": 3.097, "c": 11.405}, "sites": [["V", "2d", "1/3", "2/3", 0.0908], ["V", "2d", "1/3", "2/3", 0.4122], ["C", "1a", 0, 0, 0], ["As", "2d", "1/3", "2/3", 0.7503], ["N", "1b", 0, 0, 0.5]], "relaxed_in": "r²SCAN", "before_relaxation": {"source": "a calculated one from the Open Quantum Materials Database", "space_group": "P-3m1", "cell": {"a": 3.083, "c": 11.458}, "sites": [["V", "2d", "1/3", "2/3", 0.0908], ["V", "2d", "1/3", "2/3", 0.4125], ["C", "1a", 0, 0, 0], ["As", "2d", "1/3", "2/3", 0.7486], ["N", "1b", 0, 0, 0.5]]}}, "notes_on_the_results": {"notes": ["Through its 3 C and 3 As, V1 shares a face with 1 V, edges with 9 V, and corners with 9 V (V–C/As–V 139 to 180°). Through its 3 As and 3 N, V2 shares a face with 1 V, edges with 9 V, and corners with 9 V (V–N/As–V 139 to 180°).", "The formation energy is relative to bcc V, graphite, black As (not its usual form) and N₂ molecules."]}, "run_times": {"relaxation_and_ground_state": ["The learned potential PET-OMat, first guess at the structure, which DFT may not use (8 atoms): 9 s on 4 vCPUs (AMD EPYC).", "r²SCAN single point, 10 runs (8 atoms): from 7 s (144 k-points, spin-polarised) to 28 s (450 k-points, spin-polarised, light settings) on 4 vCPUs (AMD EPYC), summing to 2.6 min.", "r²SCAN single point, 17 runs (spin-polarised): from 7 s (16 atoms, 225 k-points, light settings) to 18 s (16 atoms, 576 k-points) on 16 vCPUs (AMD EPYC), summing to 3.7 min.", "r²SCAN relaxation, 5 runs (spin-polarised): from 13 s (8 atoms, 576 k-points, 5 steps) to 20 s (8 atoms, 576 k-points, 6 steps) on 16 vCPUs (AMD EPYC), summing to 79 s.", "r²SCAN single point with band energies (8 atoms, 1,152 k-points, bands at 256 k-points, spin-polarised): 23 s on 16 vCPUs (AMD EPYC).", "Together these used 97 vCPU-minutes."]}}